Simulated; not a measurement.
{"formula": "BaSnBi2", "space_group": "Cmcm", "property": "band gap", "method": {"name": "HSE06, without phonons or spin–orbit coupling, but for the values that name the coupling", "program": "dft", "known_error": "In our tests HSE06 closed several narrow gaps, of up to 0.3 eV, and an optical one of 0.75 eV. A zero can also be false where the real crystal has a lower symmetry."}, "structure": {"cell": {"a": 4.827, "b": 12.473, "c": 9.171}, "sites": [["Ba", "4c", 0, 0.0634, 0.25], ["Sn", "4c", 0, 0.7805, 0.25], ["Bi", "8f", 0, 0.3778, 0.049]], "relaxed_in": "r²SCAN+rVV10", "starting_structure": "a calculated one from the Alexandria database"}, "values": {"band_gap_eV": 0.0, "band_gap_with_spin_orbit_eV": 0.0}, "ground_state": {"method": "r²SCAN+rVV10", "program": "dft", "energy_above_hull_meV_per_atom": 110, "band_gap_eV": 0.0, "band_gap_with_spin_orbit_eV": 0.0, "magnetic_order": "none"}, "notes_on_the_results": {"notes": ["When HSE06 is made self-consistent with spin–orbit coupling, there is still no gap.", "The remaining notes are on the crystal's structure and ground state.", "The crystal's relaxation began in space group C2/m with 8 atoms in the primitive cell, and ended within 0.03 Å of the higher symmetry of space group Cmcm."]}, "run_times": {"this_property": ["HSE06 single point with band energies (8 atoms, 60 k-points, bands at 9 k-points): 24 s on 16 vCPUs (AMD EPYC).", "r²SCAN+SOC single point with band energies (8 atoms, 108 k-points, with a search for the band edges over many further k-points): 23 s on 16 vCPUs (AMD EPYC).", "HSE06+SOC single point with band energies (8 atoms, 60 k-points, bands at 4 k-points): 2.3 min on 32 vCPUs (AMD EPYC).", "r²SCAN single point (8 atoms, 30 k-points): 8 s on 4 vCPUs (AMD EPYC).", "r²SCAN single point (8 atoms, 320 k-points): 10 s on 16 vCPUs (AMD EPYC).", "r²SCAN single point with band energies (8 atoms, 200 k-points, bands at 236 k-points): 18 s on 16 vCPUs (AMD EPYC).", "Together these used 95 vCPU-minutes."]}}